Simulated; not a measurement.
{"formula": "YPd2Pt", "space_group": "P4/mmm", "property": "plasma frequency and Fermi velocity", "method": {"name": "r²SCAN", "program": "The DFT code and BoltzTraP2 26.3.1", "known_error": "In our tests on 28 metals, its plasma frequencies missed the measured ones by 13% in the median and were mostly too high, most of all in the magnets Fe and FeSn, at 1.7 and 2.6 times the measured."}, "notes": ["BoltzTraP2 interpolated the bands from 270 irreducible k-points. The sums over the Fermi surface are at 300 K, without spin–orbit coupling. The plasma frequency is Drude's, unscreened. All electrons are taken to have one mean free path λ, which isn't calculated. Correlations that make electrons heavier are left out."], "structure": {"cell": {"a": 4.107, "c": 4.074}, "sites": [["Y", "1a", 0, 0, 0], ["Pd", "2e", 0, 0.5, 0.5], ["Pt", "1c", 0.5, 0.5, 0]], "relaxed_in": "r²SCAN", "starting_structure": "a calculated one from the Alexandria database"}, "values": {"plasma_frequency_eV": 4.88, "rms_fermi_velocity_1e5_m_per_s": 5.81, "resistivity_times_mean_free_path_1e-16_ohm_m2": 13.0, "lowest_plasma_frequency_eV": 4.51, "highest_plasma_frequency_eV": 5.54, "resistivity_times_mean_free_path_along_best_axis_1e-16_ohm_m2": 10.4, "resistivity_times_mean_free_path_along_worst_axis_1e-16_ohm_m2": 14.9}, "ground_state": {"method": "r²SCAN", "program": "dft", "energy_above_hull_meV_per_atom": 0, "magnetic_order": "none"}, "notes_on_the_results": {"notes": ["The plasma frequency is 4.51 eV in the ab plane and 5.54 along c, with a root mean square of 4.88. On their own k-mesh, these sums have 0.46 states per eV and atom at the Fermi level.", "The resistivity times λ is 14.9 × 10⁻¹⁶ Ω m² in the ab plane and 10.4 along c, with a harmonic mean of 13.0."]}, "run_times": {"this_property": ["r²SCAN single point with band energies, 3 runs (4 atoms, 640 k-points): from 11 s (bands at 270 k-points) to 16 s (bands at 320 k-points) on 4 vCPUs (AMD EPYC), summing to 39 s.", "BoltzTraP2, band interpolation and Boltzmann transport, 2 runs (4 atoms, 5 bands): 12 s (270 irreducible k-points) and 13 s (112 irreducible k-points) on 4 vCPUs (Intel Xeon).", "Together these used 4.3 vCPU-minutes."]}}